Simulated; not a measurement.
{"formula": "PrMgSi2", "space_group": "I4_1/amd", "property": "optical response and colour of a metal", "method": {"name": "r²SCAN", "program": "our DFT code", "known_error": "In our tests on 21 metals, its reflectance near 633 nm missed the measured one by 4 percentage points in the median, but by 19 to 28 in copper, TiN and AuAl₂, and in an earlier test by 38 in VN."}, "notes": ["The spectrum is that of independent particles, without local fields or spin–orbit coupling. The free electrons' damping isn't calculated, but taken as 0.1 eV. The transitions between bands are smeared by 0.1 eV, and their lifetimes, which would smooth peaks and dips, are left out.", "A reflectance is a flat surface's at normal incidence, and the colour is that of its mirror reflection in daylight. They and ε are means over polarisations. The film is free-standing and has that mean ε, and the sunlight is AM1.5G. The sphere is far smaller than the wavelength, and a value for a range is a mean over photon energy. The dip is the lowest clear local minimum from 390 to 750 nm, and its place is only rough.", "The 4f electrons of Pr are held in the core, so every transition from or to them is missing.", "The lowest plasmon is taken as the first energy at which ε₁ rises through zero with an ε₂ under 2, or under 5 if that zero is sharp. The strongest peak of energy loss can lie far higher. Over 8 eV ε₁ often grazes zero, so the plasmon can be many eV wide, and another zero could have counted. Its energy hasn't been tested against measurement.", "The remaining notes are on the crystal's structure and ground state.", "Pr is calculated as trivalent, with its 4f electrons held in the core, so their moment and levels are left out. Its PAW file is pslibrary's, regenerated with an added f projector that was set by agreement with VASP."], "structure": {"origin_choice": 2, "cell": {"a": 4.289, "c": 36.731}, "sites": [["Pr", "8e", 0, 0.25, 0.2977], ["Mg", "8e", 0, 0.25, 0.1249], ["Si", "8e", 0, 0.25, 0.7641], ["Si", "8e", 0, 0.25, 0.8272]], "relaxed_in": "r²SCAN", "starting_structure": "a calculated one from the Materials Project"}, "values": {"unscreened_plasma_energy_of_free_electrons_eV": 3.12, "least_unscreened_plasma_energy_over_polarisations_eV": 2.0, "polarisation_of_plasmon_and_onset": "across c", "lowest_plasmon_eV": 14.73, "interband_onset_eV": null, "reflectance_percent": {"450 nm": 51, "550 nm": 52, "633 nm": 52, "650 nm": 52}, "permittivity_at_633_nm": {"ε1": 4.2, "ε2": 22}, "dip_in_reflectance": {"wavelength_nm": 440, "reflectance_percent": 50}, "interband_ε2": {"0.5 eV": 55, "0.75 eV": 32, "1 eV": 29, "1.25 eV": 26, "1.5 eV": 23, "2 eV": 22, "3 eV": 19, "5 eV": 8.0}, "colour_CIELAB": {"L*": 77, "a*": -1, "b*": 1, "C*": 1}, "sunlight_absorbed_by_an_opaque_piece_percent": 45, "daylight_through_a_10_nm_film_percent": 21, "width_of_hyperbolic_range_eV": 0.0, "absorption_of_a_small_sphere_in_water_um2_per_um3": {"400 to 700 nm": 12, "700 to 1350 nm": 5.3}, "mean_interband_ε2_from_800_to_2500_nm": 30}, "ground_state": {"method": "r²SCAN", "program": "our DFT code", "energy_above_hull_meV_per_atom": 0, "magnetic_order_without_4f_moments": "none"}, "notes_on_the_results": {"notes": ["The free electrons' plasma energy is 3.12 eV (3.5 across c and 2.0 along c). The plasmon is given for light polarised across c, where the crystal conducts best. That polarisation's ε₁ first rises through zero at 0.96 eV, but with an ε₂ of 29 that is too damped to count as a plasmon. The lowest zero that is sharp, or has little loss, is the plasmon at 14.73 eV.", "For light polarised across c, the ε₂ of the transitions between bands is already over 1 at 0.3 eV, the lowest energy that is looked at, so no onset is given. A clear window, in which it stays under 1 just above the plasmon, is looked for only where the plasmon lies under 5 eV.", "At 633 nm, by axis, ε is 5.4 + 18i across c and 1.7 + 30i along c. Depending on the polarisation, it reflects 48% across c and 59% along c, a contrast of 11 points.", "The absorption of a small sphere of it in water has no strong, clear peak between 0.5 and 5 eV, but rises to 65 μm² per μm³ by 5 eV. The sphere's plasmon needs ε₁ near −3.5 and a small ε₂.", "From 0.3 eV, the lowest energy that is looked at, to 0.95 eV, ε₁ is negative for one polarisation and positive for another, and that is the widest of several such stretches. But to count as hyperbolic it has to be larger in size than ε₂ in both, and no such range is 0.05 eV wide. Within that stretch it comes nearest at 0.56 eV, where ε is −39 + 55i across c and 18 + 48i along c."]}, "run_times": {"this_property": ["Our DFT code, r²SCAN single point with independent-particle optics (16 atoms, 200 k-points, 116 empty bands): 24 min on 4 vCPUs (AMD EPYC)."]}}